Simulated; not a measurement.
{"property": "core-level binding energies and their shifts (XPS)", "surface": "hydroxylated α-Al₂O₃(0001), with 15.3 bridging OH per nm²", "species": "What this step leaves on the surface.", "step": "Later ligand exchange, on hydroxylated α-Al₂O₃(0001), with 15.3 bridging OH per nm²: first ZrCp(NMe₂)₃ binds at O–H and loses NMe₂ as HNMe₂; and in this step the grafted group loses NMe₂ as HNMe₂ to another O–H", "equation": "O–H* + O–Zr(C₅H₅)(NMe₂)₂* → (O)₂Zr(C₅H₅)(NMe₂)* + HNMe₂", "notation": "A star marks what is bound to the surface. The atoms before a grafted atom count the surface's hydrogens that its ligands have taken, and it may be bonded to more. Cp is cyclopentadienyl and NMe₂ is dimethylamido.", "molecules": ["ZrCp(NMe₂)₃, (cyclopentadienyl)tris(dimethylamido)zirconium", "HNMe₂, dimethylamine"], "structure_from": "r²SCAN+rVV10 in our DFT code relaxed it, after a search with a learned potential. In that functional the step's energy is +0.01 eV, where a negative one is downhill. That doesn't show that the step occurs, and the product may have lower forms.", "series": ["Core levels after a step on several surfaces: first ZrCp(NMe₂)₃ binds at X–H and loses NMe₂ as HNMe₂; and in this step the grafted group loses NMe₂ as HNMe₂ to another X–H, changing the surface", "Core levels after a step on hydroxylated α-Al₂O₃(0001), with 15.3 bridging OH per nm²: first M(C₅H₅)(NMe₂)₃ binds at O–H and loses NMe₂ as HNMe₂; and in this step the grafted group loses NMe₂ as HNMe₂ to another O–H, changing the central atom M", "Core levels after a step on hydroxylated α-Al₂O₃(0001), with 15.3 bridging OH per nm²: first a precursor of Zr binds at O–H and loses NMe₂ as HNMe₂; and in this step the grafted group loses NMe₂ as HNMe₂ to another O–H, changing the rest of the precursor", "Core levels after a step on hydroxylated α-Al₂O₃(0001), with 15.3 bridging OH per nm²: ZrCp(NMe₂)₃ loses one NMe₂ after another, the first as it arrives from the gas, changing the number of ligands already lost"], "slab": "The slab was cut from the bulk crystal, with 4 Al–O₃–Al layers, of which the lowest is held. Each outer Al was replaced by three H. Its back is bare and relaxed. Here its cell has 49 Al, 84 O, 30 H, Zr, 7 C and N in all, on 1.37 nm², which makes 0.73 of the added species per nm².", "definition": "A binding energy is the energy that takes one electron out of that atom's core shell, with the other electrons relaxed and the nuclei held, as in the main line of an X-ray photoelectron spectrum (XPS). It counts from the clean face's vacuum level, with the substrate's own lines held where they are on the clean face, as spectra are aligned in practice. A measured spectrum counts from the sample's Fermi level, and so lies several eV lower, so it's the distances between the lines here, the substrate's included, that compare with one. A shift is this line less the other, so that a positive one is a higher binding energy. Its initial-state part is the change in the depth of the shell's Kohn–Sham level without a hole, and its final-state part is the rest, which is negative where the hole is better screened. Satellites, multiplets and vibrations are left out.", "method": "Plane-wave PAW DFT in VASP 6.6.1, in r²SCAN, HSE06 and PBEsol, all on that one structure, with a cutoff of 450 eV, real-space projectors, Gaussian smearing of 0.05 eV, the Γ point, and the Coulomb kernel cut off across the vacuum. The PAW files are Al_GW, O, H, Zr_sv, C and N_GW. Each energy is the difference of two self-consistent total energies, with and without the hole (ΔSCF). The hole is spherical and has no spin, and the rest of the core is frozen. The runs have no spin. The electron leaves the slab. Our own classical correction turns the thin slab, with a hole in every cell, into a thick solid with one hole. It treats the hole as a charge in a layered dielectric (after Komsa and Pasquarello, Phys. Rev. Lett. 110, 095505, 2013), whose permittivity is the slab's own answer to a field in r²SCAN. With a hole the bands' fillings are held, with few or no empty bands, so VASP's warnings of too few bands and of their order are expected. The energy is minimised until a step gains under 3 meV, or for at most 16 steps (twice, if those still gain over 30), in PBEsol from the ground state's orbitals, and then in each other functional from the last one's. That aims at the state which grows out of the ground state, though where the hole pulls an empty level down, electrons can drift into it. Charges are Bader's, from critic2, and count the hole's own. They're only a rough guide to a shift, since a hole makes its atom's basin swell, and the border between two atoms of one element moves easily. So a species' gain of Bader electrons overstates what the hole draws from the slab, most of all where its atom is bonded to the surface. A bond here is a distance within about 0.4 Å of the sum of two covalent radii.", "scale": "The calculation gives only differences, so each functional is made to match one measured line of each element, which no shift depends on: Zr 3d5/2 at 178.8 eV from the Fermi level in zirconium (as given by the X-Ray Data Booklet), with HSE06 made to match r²SCAN on ZrCl4 gas instead; N 1s at 405.52 eV in NH3 gas (as given by Jana and Herbert, 2023); C 1s at 290.84 eV in CH4 gas (as given by Wang and Chong, 2025); O 1s at 539.9 eV in H2O gas (as given by Ozaki et al., 2016); Al 2p3/2 at 72.7 eV from the Fermi level in aluminium (as given by Preobrajenski et al., 2021), with HSE06 made to match r²SCAN on AlCl3 gas instead. ", "known_errors": "Our lab check was on OH, water and small molecules on oxides, half of them on TiO₂. r²SCAN missed 14 measured shifts between two lines of one element in one sample by 0.30 eV on average, or 11% of their mean size (HSE06 by 0.31 eV and PBEsol by 0.29 eV), and by 1.1 at most, and had the right sign in 14 of the 14 of 0.2 eV or more. It missed 4 distances between lines of unlike elements by 0.34 eV on average, or 0.16% (HSE06 by 0.26 eV and PBEsol by 0.53 eV), and by 0.5 at most. That met our own marks. It had no case like this one, with such a species on this sort of substrate, so these values' errors may be larger. A transition metal's own line in a compound is less sure: r²SCAN missed 6 measured shifts of Ti, Cr, Fe and Co between gases by 0.45 eV on average, or 18% (HSE06 by 0.30 eV). The scale of Zr and Al is set in a metallic crystal, and carries over to other materials less well. On such scales r²SCAN's binding energies of gases were off from measurements by -0.1 to +0.1 eV for Sn, -1.2 to -0.3 eV for Ti, -1.1 to -0.3 eV for Cr, +0.3 to +0.4 eV for Fe and +0.2 to +0.9 eV for Co (at most 0.3%), and no other element was tested. A distance between such a line and another element's has that error too, and shifts between like compounds should be surer. On the molecules by which we chose the PAW files, r²SCAN's shifts differed on average from those of all-electron PySCF, whose whole core relaxes, by 0.05 eV for Zr (2%; 4 molecules; 0.05 eV in the final-state part alone), 0.04 eV for N (1%; 8 molecules; 0.02 eV in the final-state part alone), 0.05 eV for C (1%; 10 molecules; 0.03 eV in the final-state part alone), 0.03 eV for O (2%; 8 molecules; 0.05 eV in the final-state part alone) and 0.15 eV for Al (6%; 6 molecules; 0.09 eV in the final-state part alone). In tests on a few insulators and semiconductors, a line moved by 0.03 eV on average and 0.16 at most with the holes twice as far apart, at the same coverage (21 holes, in PBEsol); by 0.03 eV on average and 0.10 at most with a thicker slab (9 holes, in PBEsol); by 0.01 eV on average and 0.08 at most with a finer k-mesh (15 holes, in PBEsol); by 0.03 eV on average and 0.13 at most with a cutoff of 600 eV and exact projectors (9 holes, in r²SCAN). Between our thin slabs of one compound, the distance of the substrate's own lines from each other varies by up to about 0.4 eV (0.7 in SrTiO₃). No shift of a surface species from a free molecule was checked against measurements, and such a one also has the error of the face's vacuum level. The lines are for this coverage, and include the field of the species in the other cells. In three PBEsol tests outside metals, a quarter of the coverage moved a line by 0.14 to 0.37 eV, or 14 to 27% of the species' change to the vacuum level. A line also depends on its structure: bonds 0.02 Å shorter moved one molecule's Hf 4f by 0.22 eV.", "substrate": {"about": "Its own lines are of a hole on one atom near the clean slab's middle, which is only 4 Å under its outermost atoms, moved by their initial-state shifts to the mean of that element's atoms there.", "binding_energy_eV": {"Al 2p3/2": {"r²SCAN": 77.52, "HSE06": 77.42, "PBEsol": 77.28}, "O 1s": {"r²SCAN": 534.24, "HSE06": 534.16, "PBEsol": 534.34}}, "standard_deviation_of_those_atoms'_levels_in_r²SCAN_eV": {"Al": 0.13, "O": 0.04}, "electronic_permittivity_in_the_slab's_middle_in_r²SCAN": 3.2, "change_of_the_vacuum_level_from_the_clean_face's_in_r²SCAN_eV": 0.46}, "lines": [{"line": "Zr 3d5/2", "atom": "Zr1", "which_is": "Zr in C7H11NZr, bonded to N and 5 C, and to 3 O of the surface", "atoms_like_it_with_itself": 1, "bond_lengths_ang": {"N": [2.17], "C": [2.66, 2.69, 2.71, 2.76, 2.76], "surface O": [1.95, 1.96, 2.36]}, "height_over_the_clean_face's_outermost_heavy_atom_ang": 1.3, "binding_energy_eV": {"r²SCAN": 185.49, "HSE06": 185.48, "PBEsol": 185.15}, "shifts": [{"from": "free ZrCp(NMe2)3's Zr bonded to 3 N and 5 C", "eV": {"r²SCAN": 0.03, "HSE06": 0.09, "PBEsol": -0.04}, "initial-state_part_in_r²SCAN_eV": 0.53, "final-state_part_in_r²SCAN_eV": -0.5}], "in_r²SCAN": {"bader_charge_without_and_with_the_hole_e": [2.5, 2.44], "species'_gain_of_bader_electrons_with_the_hole": 0.51, "correction_for_the_hole's_images_already_included_eV": 2.42}}, {"line": "N 1s", "atom": "N2", "which_is": "N in C7H11NZr, bonded to 2 C and Zr", "atoms_like_it_with_itself": 1, "bond_lengths_ang": {"C": [1.45, 1.45], "Zr": [2.17]}, "hydrogen_bonds": ["accepted from O, 1.59 Å from the H"], "height_over_the_clean_face's_outermost_heavy_atom_ang": 2.3, "binding_energy_eV": {"r²SCAN": 401.52, "HSE06": 401.55, "PBEsol": 401.7}, "shifts": [{"from": "free ZrCp(NMe2)3's N bonded to 2 C and Zr (the mean of 3 such atoms, at 402.79 eV in r²SCAN, which lie from 402.59 to 402.92)", "eV": {"r²SCAN": -1.27, "HSE06": -1.26, "PBEsol": -1.29}, "initial-state_part_in_r²SCAN_eV": -0.72, "final-state_part_in_r²SCAN_eV": -0.55}], "in_r²SCAN": {"bader_charge_without_and_with_the_hole_e": [-1.3, -1.22], "species'_gain_of_bader_electrons_with_the_hole": 0.21, "correction_for_the_hole's_images_already_included_eV": 2.51}}, {"line": "C 1s", "atom": "C3", "which_is": "C in C7H11NZr, bonded to H, 2 C and Zr", "atoms_like_it_with_itself": 5, "bond_lengths_ang": {"H": [1.08], "C": [1.41, 1.41], "Zr": [2.76]}, "height_over_the_clean_face's_outermost_heavy_atom_ang": 2.7, "binding_energy_eV": {"r²SCAN": 288.46, "HSE06": 288.58, "PBEsol": 288.52}, "shifts": [{"from": "free ZrCp(NMe2)3's C bonded to H, 2 C and Zr", "eV": {"r²SCAN": -1.37, "HSE06": -1.37, "PBEsol": -1.38}, "initial-state_part_in_r²SCAN_eV": -0.54, "final-state_part_in_r²SCAN_eV": -0.83}], "in_r²SCAN": {"bader_charge_without_and_with_the_hole_e": [-0.25, -1.28], "species'_gain_of_bader_electrons_with_the_hole": 0.19, "range_of_the_like_atoms'_initial-state_shifts_from_this_one_eV": [-0.06, 0.07], "correction_for_the_hole's_images_already_included_eV": 2.54}}, {"line": "C 1s", "atom": "C4", "which_is": "C in C7H11NZr, bonded to 3 H and N", "atoms_like_it_with_itself": 2, "bond_lengths_ang": {"H": [1.09, 1.1, 1.1], "N": [1.45]}, "height_over_the_clean_face's_outermost_heavy_atom_ang": 2.9, "binding_energy_eV": {"r²SCAN": 289.46, "HSE06": 289.48, "PBEsol": 289.42}, "shifts": [{"from": "free ZrCp(NMe2)3's C bonded to 3 H and N", "eV": {"r²SCAN": -1.35, "HSE06": -1.33, "PBEsol": -1.39}, "initial-state_part_in_r²SCAN_eV": -0.62, "final-state_part_in_r²SCAN_eV": -0.73}], "in_r²SCAN": {"bader_charge_without_and_with_the_hole_e": [0.35, -0.75], "species'_gain_of_bader_electrons_with_the_hole": 0.14, "range_of_the_like_atoms'_initial-state_shifts_from_this_one_eV": [0.0, 0.24], "correction_for_the_hole's_images_already_included_eV": 2.57}}, {"line": "O 1s", "atom": "O5", "which_is": "surface O bonded to H and 2 Al, and to Zr of the species", "atoms_like_it_with_itself": 1, "bond_lengths_ang": {"H": [0.96], "Al": [1.87, 2.0], "species Zr": [2.36]}, "height_over_the_clean_face's_outermost_heavy_atom_ang": 0.0, "binding_energy_eV": {"r²SCAN": 536.15, "HSE06": 536.11, "PBEsol": 536.1}, "shifts": [{"from": "the substrate's own line", "eV": {"r²SCAN": 1.91, "HSE06": 1.96, "PBEsol": 1.76}, "initial-state_part_in_r²SCAN_eV": 1.48, "final-state_part_in_r²SCAN_eV": 0.43}], "in_r²SCAN": {"bader_charge_without_and_with_the_hole_e": [-1.47, -0.94], "correction_for_the_hole's_images_already_included_eV": 2.3}}, {"line": "O 1s", "atom": "O6", "which_is": "surface O bonded to 2 Al, and to Zr of the species", "atoms_like_it_with_itself": 2, "bond_lengths_ang": {"Al": [1.81, 2.0], "species Zr": [1.95]}, "height_over_the_clean_face's_outermost_heavy_atom_ang": 0.1, "binding_energy_eV": {"r²SCAN": 533.95, "HSE06": 533.87, "PBEsol": 534.08}, "shifts": [{"from": "the substrate's own line", "eV": {"r²SCAN": -0.29, "HSE06": -0.29, "PBEsol": -0.26}, "initial-state_part_in_r²SCAN_eV": 0.08, "final-state_part_in_r²SCAN_eV": -0.37}], "in_r²SCAN": {"bader_charge_without_and_with_the_hole_e": [-1.44, -0.86], "range_of_the_like_atoms'_initial-state_shifts_from_this_one_eV": [0.0, 0.26], "correction_for_the_hole's_images_already_included_eV": 2.32}}], "agreement_of_the_functionals": {"shifts_whose_sign_they_agree_on": 5, "shifts_whose_sign_they_disagree_on": 0, "other_shifts_within_0.1_eV_of_zero_in_one_or_more": 1, "their_mean_span": "0.08 eV, or 7% of the shifts' mean size"}, "clean_face's_top_atoms'_binding_energies_in_r²SCAN_eV": ["O bonded to H and 2 Al, 0.0 Å deep: 535.89", "O bonded to 4 Al, 2.2 Å deep: 534.48"], "structure": {"about": "In Å, with z along the outward normal. The atoms with lines are numbered, and the rest of the species and the slab's nearest atoms follow.", "cell_ang": [[12.576, 0.0, 0.0], [-6.288, 10.891, 0.0], [0.0, 0.0, 22.0]], "atoms": ["Zr1 0.00 0.00 0.00", "N2 0.51 -1.86 0.99", "C3 -1.36 1.96 1.38", "C4 1.80 -2.00 1.63", "O5 -0.32 1.95 -1.31", "O6 1.50 -0.26 -1.23", "C 0.02 2.15 1.61", "C 0.48 1.06 2.39", "C -0.61 0.21 2.63", "C -1.75 0.75 2.00", "H -2.00 2.65 0.84", "H 0.61 3.00 1.31", "H 1.49 0.92 2.75", "H -0.58 -0.70 3.21", "H -2.75 0.34 2.03", "C -0.46 -2.76 1.57", "H 2.18 -3.03 1.56", "H 1.76 -1.74 2.70", "H 2.54 -1.37 1.14", "H -0.26 -3.81 1.30", "H -0.48 -2.72 2.67", "H -1.47 -2.51 1.22", "H -0.30 2.60 -0.60", "H 0.68 -2.50 -0.45", "Al 2.62 0.80 -2.18", "Al -1.87 2.38 -2.25", "O -1.36 -0.77 -1.20", "Al 1.74 -1.79 -2.49", "Al 0.89 2.90 -2.59", "H -1.68 -3.71 -0.51", "H -2.77 1.10 -0.43", "H 1.14 4.05 -0.55", "O -2.25 3.90 -1.31", "O 0.63 4.35 -1.31", "O 0.58 -2.78 -1.42", "O 2.23 2.36 -1.31", "O -0.72 3.33 -3.46", "O 3.12 -2.32 -1.31", "O 2.91 -0.62 -3.44", "O -1.56 0.93 -3.44", "O 1.25 1.30 -3.46", "H 3.85 -1.68 -1.26", "O 4.18 0.36 -1.36", "O -2.10 -3.42 -1.33", "O -3.00 1.27 -1.35", "O 0.16 -1.32 -3.46"]}, "run_times": ["the ground state of a slab in VASP, in PBEsol and then r²SCAN and then HSE06, with its answer to a field (172 atoms): 2,087 s on 16 vCPUs (Intel Xeon).", "a core hole of a slab in VASP, in PBEsol and then r²SCAN and then HSE06, 6 runs (172 atoms): 963 to 1,251 s each on 16 vCPUs (AMD EPYC, Intel Xeon)."]}